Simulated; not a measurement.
{"material": "amorphous Bi₆₄La₂₁Nb₁₅ oxide", "family": "optical oxide films and glasses", "design": {"base": "Bi", "second": "Nb", "second_percent": 15, "third": "La", "third_percent": 21, "fourth": null, "fourth_percent": 0}, "nominal_atomic_percent": {"Bi": 24.15, "La": 7.92, "Nb": 5.66, "O": 62.26}, "method": "One cell of this glass, which learned potentials quenched from the melt and DFT then relaxed. One cell's values scatter about the glass's. Springs kept the hot anions from pairing. So fast a quench leaves more disorder than a real glass has, and the composition may really crystallise or unmix. VASP then calculated the cells in r²SCAN+rVV10 at one k-point, without spin. A cell counts as relaxed if no force is over 0.15 eV/Å. A learned potential proposes how the ions follow a strain or a field, and directions in which it slides are pinned. That can leave one cell's modulus a fifth too high. The moduli are Voigt's averages, an upper bound. Neighbours are counted within 1.32 times the cation's usual distance to its three nearest anions, and their means are over the cations. The mean bond length averages each kind of bond's median. The formation energy is from the elements' crystals and molecules, whose runs had their own cutoff and k-meshes, with no correction. ε∞ and the Born charges are plain r²SCAN's. ε∞ and the Born charges are from our DFT code, by perturbation theory on a 3×3×3 mesh, and the ions' part of κ from its r²SCAN+rVV10 forces at one k-point. For the charges and the ions' part, our DFT code first relaxed each cell's atoms and volume again, in r²SCAN+rVV10. ε∞, the other values and any relaxed structure shown are of the cells as VASP had relaxed them. The spectrum is VASP's r²SCAN+U, with a U of 3 eV on La's 4f shell, in Dudarev's form. It is of independent electrons on a 2×2×2 mesh, with the empty bands raised by HSE06's shift from r²SCAN+U's levels. Tauc's line is fitted where α is 30,000 to 200,000 per cm, and no gap is given where it ends well below the cells' lowest transitions. The index is at 633 nm, from our DFT code's ε∞, with that spectrum's dispersion.", "check_against_measurements": {"summary": "Against measurements on dense films and bulk glasses of oxides and oxynitrides, this method's mean error, and its root-mean-square error in a change, were: density 1% low and 5% (45 cases); Young's modulus 18% low and 21% (29 cases); index 1% high and 3% (34 cases); dielectric constant κ 3% low and 37% (76 cases); Tauc gap 13% low and 23% (31 cases, and 1 with no value). Over amorphous materials of all sorts, they were 1% high and 2% for 50 bond lengths, and 1% high and 13% for 53 coordination numbers. No formation energy or thermal conductivity was compared. Those cases had ε∞, the Born charges and the forces from VASP, so the index and κ with our DFT code's haven't been compared with measurements. Those cases had no U on La, so the Tauc gap and the index with it haven't been compared with measurements.", "properties": {"density": {"bar": "met", "least_change_taken_as_resolved": "12%"}, "Young's modulus": {"bar": "missed, with an error in a change of 21% (23% among films), against a bar of 11% and 64% for predicting no change", "least_change_taken_as_resolved": "26%"}, "refractive index": {"bar": "missed, with an error in a change of 4.1% among films, against a bar of 3.5% and 19% for predicting no change", "least_change_taken_as_resolved": "7%"}, "dielectric constant κ": {"bar": "missed, with an error in a change of 37% (45% among films), against a bar of 15% and 90% for predicting no change", "least_change_taken_as_resolved": "57%"}, "Tauc gap": {"bar": "missed, with an error in a change of 23%, against a bar of 9% and 39% for predicting no change", "least_change_taken_as_resolved": "26%"}, "mean bond length": {"bar": "missed, with an error in a change of 2.7% among films, against a bar of 2% and 22% for predicting no change", "least_change_taken_as_resolved": "4%"}, "mean coordination number": {"bar": "missed, with an error in a change of 13% (15% among films), against a bar of 10% and 69% for predicting no change", "least_change_taken_as_resolved": "17%"}}}, "atoms_in_the_cell": {"Bi": 24, "La": 8, "Nb": 6, "O": 63}, "density_g_per_cm3": 7.516, "youngs_modulus_gpa": 50.867, "mean_coordination": 5.737, "mean_bond_length_angstrom": 2.308, "formation_energy_ev_per_atom": -2.14, "static_dielectric_constant": 29.76, "refractive_index": 2.332, "tauc_gap_ev": 3.041, "bulk_modulus_gpa": 45.057, "shear_modulus_gpa": 19.388, "electronic_dielectric_constant": 5.074, "hse06_gap_between_levels_at_gamma_ev": 3.264, "failures": [], "structure_from_the_learned_potential": {"cubic_cell_side_angstrom": 12.063, "positions_angstrom": {"Bi": [[8.636, 6.208, 5.23], [5.558, 8.271, 0.03], [9.407, 12.016, 6.688], [3.784, 5.973, 5.938], [5.115, 3.446, 11.523], [1.21, 10.088, 11.326], [6.196, 10.42, 2.894], [8.787, 3.331, 3.459], [5.459, 2.637, 4.282], [2.738, 2.845, 6.955], [11.745, 6.466, 0.257], [8.253, 5.429, 0.463], [10.851, 8.951, 5.068], [8.451, 7.072, 9.137], [6.992, 1.027, 0.981], [4.715, 11.747, 6.381], [7.747, 2.157, 9.369], [1.477, 3.711, 10.569], [4.778, 6.006, 9.517], [3.805, 9.232, 8.435], [5.492, 6.502, 2.987], [3.198, 0.969, 1.431], [10.838, 3.028, 8.056], [2.61, 4.125, 2.656]], "La": [[1.12, 7.04, 9.001], [9.045, 9.079, 0.864], [0.101, 1.876, 4.608], [7.111, 10.645, 9.833], [10.335, 0.358, 11.325], [3.134, 9.541, 3.863], [1.157, 11.381, 7.43], [6.712, 8.661, 6.424]], "Nb": [[0.083, 10.504, 2.467], [9.282, 0.108, 3.28], [10.315, 9.837, 9.035], [0.407, 5.446, 5.365], [11.658, 3.345, 1.414], [4.093, 0.252, 10.16]], "O": [[3.697, 7.131, 4.209], [4.616, 7.65, 7.084], [4.938, 8.653, 2.291], [10.923, 9.065, 2.696], [8.967, 1.888, 1.947], [8.427, 9.04, 8.347], [6.905, 9.916, 0.039], [1.668, 9.316, 8.496], [6.461, 3.108, 1.053], [7.914, 0.827, 11.113], [11.62, 3.827, 5.908], [3.354, 3.124, 0.824], [11.438, 0.174, 2.83], [10.835, 3.503, 3.191], [10.802, 10.379, 7.059], [1.133, 2.616, 2.637], [9.679, 10.789, 4.549], [7.141, 3.832, 10.328], [3.389, 0.018, 8.342], [10.893, 8.096, 8.837], [4.4, 11.479, 2.764], [2.503, 0.799, 10.928], [3.706, 2.188, 3.271], [0.818, 10.317, 4.239], [7.804, 6.486, 7.194], [1.796, 10.068, 1.77], [9.422, 9.896, 10.738], [2.749, 4.974, 9.427], [0.72, 2.941, 8.676], [11.143, 1.108, 7.093], [11.789, 10.927, 9.711], [0.74, 5.703, 3.634], [3.45, 7.587, 9.81], [9.966, 2.179, 9.839], [7.464, 0.252, 3.698], [9.102, 11.38, 1.535], [8.343, 5.271, 2.575], [5.042, 5.63, 11.613], [0.978, 4.543, 0.923], [0.089, 5.419, 10.479], [0.628, 8.114, 11.134], [3.08, 10.411, 6.172], [1.626, 6.447, 6.529], [5.512, 10.028, 4.852], [9.788, 1.458, 4.611], [4.969, 4.643, 4.224], [9.127, 11.58, 8.814], [4.707, 2.401, 6.202], [10.924, 6.561, 5.652], [6.598, 6.99, 4.655], [7.21, 7.367, 1.06], [5.684, 1.075, 9.55], [1.836, 1.169, 6.115], [8.827, 8.278, 5.074], [4.53, 10.535, 10.457], [11.621, 10.637, 0.459], [2.128, 4.038, 5.274], [9.68, 7.024, 11.909], [11.736, 1.959, 0.232], [6.502, 7.737, 9.869], [10.379, 4.516, 0.665], [4.872, 0.85, 0.063], [6.044, 10.634, 7.635]]}}, "structure_relaxed_by_dft": {"cubic_cell_side_angstrom": 11.934, "positions_angstrom": {"Bi": [[8.547, 5.812, 5.165], [5.448, 8.246, 11.932], [9.282, 0.114, 6.767], [4.217, 5.85, 5.786], [5.126, 3.406, 11.679], [1.338, 9.899, 11.108], [6.198, 10.067, 2.823], [8.485, 3.031, 3.127], [5.294, 2.312, 3.959], [2.789, 2.949, 6.829], [11.563, 6.263, 0.211], [8.079, 5.374, 0.375], [10.487, 8.732, 4.976], [8.56, 7.041, 9.028], [6.677, 0.6, 0.904], [4.665, 11.636, 6.133], [7.49, 2.345, 9.216], [1.522, 3.508, 10.727], [4.812, 5.891, 9.48], [3.836, 9.313, 8.268], [5.683, 6.145, 2.828], [3.03, 0.838, 1.491], [10.844, 3.325, 8.266], [2.391, 4.1, 2.71]], "La": [[1.3, 6.885, 8.974], [9.03, 8.937, 0.819], [11.92, 2.05, 4.739], [7.134, 10.394, 9.653], [10.018, 0.489, 11.24], [3.032, 9.033, 4.074], [1.119, 0.014, 8.03], [6.79, 8.541, 6.264]], "Nb": [[0.153, 10.146, 2.525], [9.24, 11.842, 3.293], [10.359, 9.787, 8.895], [0.52, 5.527, 5.313], [11.266, 3.13, 1.448], [4.076, 0.544, 9.924]], "O": [[3.698, 6.811, 4.038], [4.652, 7.653, 6.846], [4.777, 8.643, 2.158], [10.472, 8.916, 2.795], [9.493, 1.968, 1.552], [8.604, 9.002, 8.023], [6.818, 9.981, 0.134], [1.756, 9.582, 8.824], [6.43, 2.766, 1.411], [7.452, 0.814, 10.707], [11.571, 4.012, 6.091], [3.165, 2.983, 0.779], [11.383, 11.746, 3.234], [10.559, 3.611, 3.279], [10.91, 10.635, 7.154], [0.865, 2.497, 2.574], [8.928, 10.573, 4.622], [7.145, 4.048, 10.327], [3.621, 0.248, 8.04], [11.011, 8.072, 8.763], [4.923, 11.755, 2.419], [2.288, 0.643, 10.339], [3.334, 1.941, 3.315], [0.696, 9.112, 4.109], [7.802, 6.365, 7.125], [1.988, 10.319, 2.196], [9.337, 9.696, 10.556], [2.852, 4.892, 9.554], [0.763, 2.547, 8.809], [10.873, 1.474, 7.116], [11.658, 10.914, 9.903], [0.819, 5.742, 3.541], [3.547, 7.57, 9.617], [9.627, 2.323, 9.784], [7.508, 0.626, 3.191], [9.124, 11.25, 1.459], [7.868, 5.212, 2.646], [5.074, 5.787, 11.61], [0.764, 4.429, 0.886], [0.073, 5.218, 10.27], [0.901, 7.867, 11.053], [3.052, 10.231, 6.185], [1.722, 6.391, 6.5], [5.368, 9.793, 4.729], [9.636, 1.36, 4.532], [4.778, 4.327, 3.661], [9.107, 11.564, 8.863], [4.666, 2.423, 6.008], [10.78, 6.55, 5.455], [6.281, 6.348, 4.879], [7.127, 7.406, 1.056], [5.056, 2.135, 9.537], [1.741, 1.257, 6.157], [8.472, 7.829, 4.639], [4.726, 10.718, 10.12], [11.589, 10.04, 0.662], [2.03, 3.963, 5.048], [9.467, 6.88, 11.532], [11.697, 1.936, 0.038], [6.651, 7.835, 9.724], [10.127, 4.528, 0.681], [4.675, 0.941, 11.881], [6.133, 10.644, 7.388]]}}, "run_times": ["r²SCAN response to a field in our DFT code, 8 runs (100 to 101 atoms): 41 to 48 s each on one H100.", "r²SCAN+rVV10 relaxation in our DFT code, 4 runs (100 to 101 atoms): 189 to 393 s each on 8 vCPUs (AMD EPYC, Intel Xeon).", "r²SCAN+rVV10 force constants in our DFT code, along moves proposed by the learned potential PET-MAD-S 1.6, 4 runs (100 to 101 atoms): 182 to 254 s each on 8 vCPUs (AMD EPYC)."]}